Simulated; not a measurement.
{"formula": "CeFeH5", "space_group": "Immm", "property": "orbital make-up of the electronic states", "method": {"name": "r²SCAN, with Löwdin's projections of the states", "program": "our DFT code", "known_error": "In our tests on 61 crystals, our DFT code and VASP agreed within 0.05 eV on a centre and 1 point on a share nine times in ten, but another choice of orbitals often changes a share by 10 to 60% of itself, and typically moves a centre by 0.1 eV, or by 0.3 for an early metal's d and 0.7 for a metal's p."}, "notes": ["Our DFT code projects the states on free atoms' orbitals, made orthogonal by Löwdin's method, and our own script averages over energy, so counts and shares are approximate.", "A shell's centre is the mean energy of the middle 80% of its filled states, over all its element's atoms, and its marks are the means around their 10% and 90% points. Its count includes its share of the bonds, so a formally empty shell has one too.", "Energies are from the Fermi level, and states are counted down to −12 eV, or −17 for Ce 5d. A shell may have gaps between its marks, so its centre is a mean and needn't be a level. Weight in a distant band can pull a mark far out, and the centre too.", "Densities of states are of both spins, and are converged to about 5%, except beside narrow peaks and in dips. Those at the Fermi level are averaged over about 0.1 eV, so beside a steep edge they take in its tail.", "The rest of the states lies in shells that aren't named, such as most elements' outer s, or in no orbital, as between the atoms. Most metals' empty p shells aren't projected on, so their neighbours' counts and shares take in part of that weight.", "The d shell of Ce is wide enough to take in part of the neighbours' states, so its weight in the filled states and at the Fermi level can be too high.", "These states are calculated without spin–orbit coupling, which would split Ce 4f.", "The remaining notes are on the crystal's structure and ground state.", "r²SCAN leaves the 4f electron of trivalent Ce at the Fermi level, which can make an insulator a metal. A partly filled 4f shell has several states in r²SCAN, and a calculation can end in one that is up to 0.1 eV per atom above the lowest.", "r²SCAN can give a metal moments that are too large, or that the real one lacks, and can choose the wrong order."], "caution": "The crystal's structure or ground state is in some doubt; see the notes after the results.", "values": {"filled_shells": {"Ce 5d": {"electrons_per_atom": 2.0, "centre_eV": -4.41, "lower_mark_eV": -6.5, "upper_mark_eV": -1.6}, "Ce 4f": {"electrons_per_atom": 1.2, "centre_eV": -0.68, "lower_mark_eV": -3.5, "upper_mark_eV": 0.0}, "Fe 3d": {"electrons_per_atom": 7.0, "centre_eV": -1.55, "lower_mark_eV": -4.7, "upper_mark_eV": -0.7}, "H 1s": {"electrons_per_atom": 1.1, "centre_eV": -4.65, "lower_mark_eV": -6.8, "upper_mark_eV": -2.9}}, "states_at_the_fermi_level_per_eV_per_atom": 0.42, "mean_states_per_eV_per_atom_in_ranges_from_the_fermi_level": {"−1.5 to 0 eV": 0.61, "−0.3 to 0 eV": 0.39, "0 to 0.3 eV": 0.18, "0 to 1.5 eV": 0.96}, "shares_at_the_fermi_level_percent": {"Ce 4f": 84, "Fe 3d": 12, "Ce 5d": 2, "H 1s": 1, "the rest": 1}, "states_at_the_fermi_level_per_eV_per_atom_of_its_element": {"Ce 5d": 0.05, "Ce 4f": 2.48, "Fe 3d": 0.34, "H 1s": 0.008}}, "structure": {"cell": {"a": 3.64, "b": 4.776, "c": 6.659}, "sites": [["Ce", "2a", 0, 0, 0], ["Fe", "2c", 0.5, 0.5, 0], ["H", "2d", 0.5, 0, 0.5], ["H", "8l", 0, 0.2397, 0.3374]], "relaxed_in": "r²SCAN", "starting_structure": "a calculated one from the Alexandria database"}, "ground_state": {"method": "r²SCAN", "program": "our DFT code", "energy_above_hull_meV_per_atom": 32, "magnetic_order": "ferrimagnetic"}, "notes_on_the_results": {"notes": ["Within 1.5 eV of the Fermi level the density of states, per eV and atom and averaged over about 0.1 eV, is highest (1.96) at the upper end of that range. Within 1.5 eV of the Fermi level it is lowest (0.058) at +0.30 eV.", "The remaining notes are on the crystal's structure and ground state.", "In its magnetic order, a distortion shifts atoms by up to 0.02 Å, which is averaged out in the structure that is given."]}, "run_times": {"this_property": ["Our DFT code, r²SCAN single point with density of states, 2 runs (14 atoms, 20×20×20 k-mesh for the density of states, spin-polarised): 11 min (11×11×11 k-mesh) and 30 min (16×16×16 k-mesh) on 16 vCPUs (Intel Xeon)."]}}